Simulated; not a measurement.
{"formula": "VFe2Rh", "space_group": "P4/mmm", "property": "relaxed structure and formation energy", "method": {"name": "r²SCAN", "program": "dft", "known_error": "On magnetic metals in our tests, it missed measured formation enthalpies by 0.08 eV per atom and volumes by 2% on average. Its competing phases and elements may have used any of our builds. Put on one zero, their energies agreed within 0.13 meV per atom in nine of ten, but about one magnetic run in fifty ended in another state."}, "notes": ["A learned potential took the relaxation's first steps, and DFT finished it. No distortion of lower symmetry was looked for, except any that an order of spins or orbitals brings, so the crystal may be unstable against one.", "The hull is built from a list of measured and predicted phases of these elements, in the same method. Most of those were relaxed by a learned potential and then loosely by DFT, which in a few left the potential's cell as it was.", "In our tests the cohesive energies of 22 transition metals missed by 0.4 eV per atom on average, and a compound carries its elements' errors in proportion.", "The states at the Fermi level are averaged over about 0.1 eV.", "The formation energy is relative to bcc V, ferromagnetic bcc Fe and fcc Rh.", "Our list of phases has no other structure of this formula, so none was compared.", "r²SCAN puts the magnetic metals Cr, Fe and Co too low in energy beside many of their compounds, so one that has been made can seem unstable, most of all where that element is among its competing phases. In our tests, the formation energies of CoSb, Co₂P, Zr₂Co, HfCo₂, FeGe, FeSi and Cr₃Si lay about 0.1 to 0.2 eV per atom above measured ones, but those of Pt's alloys with Cr or Fe (CrPt₃, FePt, FePt₃ and Fe₃Pt) lay about as far below.", "r²SCAN can give a metal moments that are too large, or that the real one lacks, and can choose the wrong order."], "structure": {"cell": {"a": 3.703, "c": 3.742}, "sites": [["V", "1a", 0, 0, 0], ["Fe", "2e", 0, 0.5, 0.5], ["Rh", "1c", 0.5, 0.5, 0]], "relaxed_in": "r²SCAN", "before_relaxation": {"source": "a calculated one from the Alexandria database", "space_group": "P4/mmm", "cell": {"a": 3.681, "c": 3.737}, "sites": [["V", "1a", 0, 0, 0], ["Fe", "2e", 0, 0.5, 0.5], ["Rh", "1c", 0.5, 0.5, 0]]}}, "values": {"formation_energy_eV_per_atom": -0.181, "energy_above_hull_meV_per_atom": 60, "cohesive_energy_eV_per_atom": 5.04, "band_gap_eV": 0.0, "states_at_fermi_level_per_eV_per_atom": 0.73, "unenhanced_sommerfeld_coefficient_mJ_per_K2_per_mol_of_atoms": 1.72, "density_g_per_cm3": 8.6, "volume_Å3_per_atom": 12.82, "magnetic_order": "ferrimagnetic", "kind_of_order_is_decided_in_this_method": true, "net_moment_μB_per_formula_unit": 3.72, "dimensions_of_bonding": 3, "is_polar": false, "nearest_neighbours_Å": {"Fe–Fe": 2.62, "V–Rh": 2.62}, "neighbours": {"V": "4 Rh at 2.62 Å and 8 Fe at 2.63 Å [cuboctahedron]", "Fe": "4 Fe at 2.62 Å, 4 V at 2.63 Å and 4 Rh at 2.63 Å [cuboctahedron]", "Rh": "4 V at 2.62 Å and 8 Fe at 2.63 Å [cuboctahedron]"}, "shortest_distances_of_other_pairs_Å": {"V–V": 3.7, "Rh–Rh": 3.7}, "lowest_mixture_of_other_formulas": [{"formula": "VFe7", "space_group": "I4/mmm", "share_of_atoms": 0.4, "formation_energy_eV_per_atom": -0.08, "structure_is_from": "our own calculations"}, {"formula": "VRh", "space_group": "Cmmm", "share_of_atoms": 0.4, "formation_energy_eV_per_atom": -0.442, "structure_is_from": "the Materials Project"}, {"formula": "Fe3Rh", "space_group": "P4/mmm", "share_of_atoms": 0.2, "formation_energy_eV_per_atom": -0.165, "structure_is_from": "Alexandria"}], "energy_above_that_mixture_meV_per_atom": 60}, "run_times": {"relaxation_and_ground_state": ["The learned potential PET-OMat, first guess at the structure, which DFT may not use (4 atoms): 12 s on 4 vCPUs (AMD EPYC).", "r²SCAN single point (4 atoms, 192 k-points, spin-polarised): 11 s on 4 vCPUs (AMD EPYC).", "r²SCAN relaxation (4 atoms, 686 k-points, spin-polarised, 6 steps): 15 s on 4 vCPUs (AMD EPYC).", "r²SCAN relaxation, 3 runs (spin-polarised): from 9 s (8 atoms, 384 k-points, 2 steps) to 23 s (4 atoms, 3,888 k-points, 6 steps) on 16 vCPUs (AMD EPYC), summing to 46 s.", "r²SCAN single point, 11 runs: from 5 s (4 atoms, 864 k-points, light settings) to 41 s (8 atoms, 432 k-points, spin-polarised, light settings) on 4 vCPUs (AMD EPYC), summing to 3.5 min.", "r²SCAN single point (8 atoms, 432 k-points, spin-polarised, light settings): 12 s on 16 vCPUs (AMD EPYC).", "r²SCAN single point with band energies (4 atoms, 3,888 k-points, bands at 370 k-points, spin-polarised): 14 s on 16 vCPUs (AMD EPYC).", "Together these used 36 vCPU-minutes."]}}